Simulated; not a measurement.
{"subject": "Diffusion of one Mo adatom on two layers of pseudomorphic Cu on Mo(110)", "series": ["Adatoms on two layers of pseudomorphic Cu on Mo(110), in which the adatom changes", "Mo adatoms on Mo(110), with a pseudomorphic cap beneath them, in which the cap changes"], "substrate": "The cell has Cu₃₂Mo₄₈ and one adatom, in 10.89 × 10.89 Å at 109°, and is 24.4 Å high. It was cut from the bcc crystal (a = 3.143 Å in r²SCAN+rVV10), with close-packed rows along x, and its lowest 32 atoms are held. The added element's arrangement is a chosen model, begun on the sites that continue the metal's own stacking, and wasn't compared with others, such as mixed, clustered or misfitted ones. The clean slab was relaxed in each semilocal method, also from one random shake, after which it distorted by up to 0.65 Å in r²SCAN+rVV10 (which lowers the cell by 0.25 eV). Each method keeps its own lowest structure, and the others' began from r²SCAN+rVV10's. No other reconstruction was tried, whatever the real face does.", "method": {"r²SCAN+rVV10": "Plane-wave PAW in the DFT code, with a cutoff of 450 eV (the middle of a smooth one), 3 × 3 k-points centred on Γ, Gaussian smearing of 0.15 eV extrapolated to zero, and a dipole correction. Spin is collinear, with a free moment. Each site and saddle is converged to 0.03 eV/Å on DFT's own forces, and each saddle's DFT curvature along its path is negative or nearly zero, unless a doubt says otherwise. Forces had an SCF tolerance of 1e-6 eV an atom, which is looser than the default. Each energy had the default, and the program's search for lower electronic states.", "PBEsol": "Converged in the same way at its own lattice constant (-0.4%), with a cutoff of 420 eV. Its points began at r²SCAN+rVV10's, and it had no search of its own for other sites or paths.", "RPBE": "Converged in the same way at its own lattice constant (+1.0%), with a cutoff of 420 eV. r²SCAN+rVV10's points didn't give its barriers, so it had a search of its own, from those paths.", "search": "The learned potential PET-MAD-S v1.6.0 and then PET-OMat-S v1.0.0, corrected to this case's 10 r²SCAN+rVV10 points, proposed the structures. From 11 unlike places it found 0 sites and traced 0 paths between sites. Exchange with the surface's atoms isn't covered. Every energy here is DFT's, but which sites a saddle joins, and the stability of each point in other directions, rest on that corrected potential.", "left_out": "The energies have no zero-point or thermal part, and no spin–orbit coupling. The cell is neutral, and the surface has no defects but those named."}, "known_errors": ["No measurement on a strained, capped, alloyed or partly covered metal was compared. Against 87 measured barriers on flat faces, mostly of metals, r²SCAN+rVV10's median error is 26% (0.08 eV), more often too high than too low, which misses our mark of 20%. Between cases that share an adatom or a substrate and differ by over 0.1 eV, it has the right order in 169 of 186 pairs, with a mean error of 47% of the mean difference. The measurements have errors too, and those of different laboratories sometimes differ severalfold. On the 67 that all three have, the median errors are 25% in r²SCAN+rVV10, 26% in PBEsol and 19% in RPBE.", "Against 26 measured adsorption energies of metal atoms, nearly all on metals, r²SCAN+rVV10's median error is 26% (0.53 eV; always guessing the measured median gives 15%), and it binds too strongly in 21. That misses our mark of 10%.", "A harder search from other starts, begun on another potential, was made for 24 random cases of this sort. It changed none of 31 barriers by over 0.03 eV, and 2 more had a value in only one of the searches. Rearranged structures are only met by chance, and it met one over 0.1 eV below the usual search's lowest in 1 of those cases. In one its lowest site was 1.6 eV (20%) higher.", "In 15 random cases on flat metals, two more layers with a finer k-mesh and more vacuum changed barriers by a mean of 0.01 eV (2% of their mean size) and at most 0.03 eV, and adsorption energies by a mean of 0.04 eV (1% or less of their mean size) and at most 0.14 eV. In 1 case the larger cell gave no barrier. In one more the two cells' lowest sites were unlike structures, 2.8 eV apart.", "In 11 random cases on flat metals, a wider cell changed barriers by a mean of 0.01 eV (3% of their mean size) and at most 0.07 eV, and adsorption energies by a mean of 0.04 eV (1% of their mean size) and at most 0.11 eV. In one more the two cells' lowest sites were unlike structures, 1.1 eV apart."], "meanings": "An adsorption energy is from the clean slab and the free atom, and is negative where the atom binds. A barrier for hopping is the highest saddle on the lowest route that was found from the adatom's lowest site to a copy of it, less that site's energy. A structure counts as rearranged, and not as a site, if an atom of the slab has left its place, or if the adatom lies over 2 Å below where it would touch the slab from above (by covalent radii).", "doubts": ["Some of these results are doubtful; see the notes after them."], "not_found": ["r²SCAN+rVV10 has no barrier for hopping in the easiest direction, as the starts that were followed sank or reacted on the learned potential. That is no proof that DFT has no site on the surface.", "RPBE has no barrier for hopping in the easiest direction, as the starts that were followed sank or reacted on the learned potential. That is no proof that DFT has no site on the surface.", "The adsorption energy in the rearranged structure isn't given in r²SCAN+rVV10 and PBEsol, as the adatom seems to set off a change of the whole top layer, which the clean slab lacks."], "sites_and_saddles_in_r²SCAN+rVV10": {"rearranged structure": {"place": "beneath the surface", "nearest_neighbours_A": "1 Mo at 2.46, 1 Cu at 2.57, 1 Cu at 2.66, 1 Mo at 2.70, 1 Cu at 2.75", "height_over_the_clean_slab's_outermost_atom_A": -1.77, "most_displaced_atom_of_the_slab": "Cu, by 2.60 Å, with its neighbours 1 Cu at 2.41, 1 Cu at 2.46, 1 Cu at 2.49, 1 Cu at 2.50, 1 Cu at 2.52, 1 Mo at 2.66 Å", "adatom's_Bader_charge_e": 0.37, "adatom's_Hirshfeld_moment_muB": 0.0, "change_in_the_work_function_eV": 0.11, "atoms_around_the_adatom_A": "Mo 0.00 0.00 0.00; Mo 0.67 1.05 -2.13; Cu -1.13 -1.54 1.72; Cu -1.70 0.91 1.83; Mo -1.13 -1.45 -1.97; Cu 1.61 -1.54 1.60; Cu 1.82 2.09 -0.12; Cu 1.83 0.82 1.95; Cu 0.30 -2.79 0.02; Cu -2.82 -0.17 -0.01; Cu 2.92 -0.30 0.05; Cu 0.21 2.48 1.60; Mo 1.59 -1.51 -1.99; Cu -1.60 2.62 0.08; Mo -2.02 1.10 -2.08; Cu -2.29 -2.81 0.04; Mo 3.43 1.02 -2.12; Mo -0.27 3.63 -2.06"}}, "clean_surface": {"work_function_eV": {"r²SCAN+rVV10": 4.33, "PBEsol": 4.4, "RPBE": 4.11}, "top_layer's_d_band_centre_from_the_Fermi_level_eV": {"r²SCAN+rVV10": {"Cu": -2.27}}}, "free_atom": {"moment_muB": {"r²SCAN+rVV10": 6.0, "PBEsol": 6.0, "RPBE": 6.0}}, "notes_on_the_results": {"doubts": ["At the rearranged structure an atom far from the adatom has moved by 0.9 Å, so its energy probably depends on the cell's size."]}, "run_times": ["r²SCAN+rVV10 relaxation of a bulk metal in the DFT code (1 atoms): 9 s on 8 vCPUs (AMD EPYC).", "r²SCAN+rVV10 relaxation of a clean slab (80 atoms): 621 s on 16 vCPUs (AMD EPYC).", "search for sites and paths on the learned potential PET-MAD-S v1.6.0 (81 atoms): 240 s on 8 vCPUs (Intel Xeon).", "r²SCAN+rVV10 single points that steer the search in the DFT code, 4 runs (81 atoms): 248 to 387 s each on 16 vCPUs (AMD EPYC, Intel Xeon).", "search for sites and paths on the learned potential PET-OMat-S v1.0.0, corrected to the DFT points so far, 7 runs (81 atoms): 41 to 307 s each on 8 vCPUs (AMD EPYC, Intel Xeon).", "r²SCAN+rVV10 points that settle a minimum, and its search for lower states, in the DFT code (81 atoms): 2,140 s on 16 vCPUs (Intel Xeon).", "r²SCAN+rVV10 single point of a clean slab, with the search for lower states, in the DFT code (80 atoms): 776 s on 16 vCPUs (AMD EPYC).", "r²SCAN+rVV10 states of a free atom in the DFT code (1 atoms): 25 s on 8 vCPUs (AMD EPYC).", "PBEsol relaxation of a bulk metal in the DFT code (1 atoms): 7 s on 8 vCPUs (AMD EPYC).", "PBEsol relaxation of a clean slab, 2 runs (80 atoms): 61 to 275 s each on 16 vCPUs (AMD EPYC).", "PBEsol single point of a clean slab, with the search for lower states, in the DFT code (80 atoms): 536 s on 16 vCPUs (AMD EPYC).", "PBEsol states of a free atom in the DFT code (1 atoms): 10 s on 8 vCPUs (AMD EPYC).", "PBEsol points that settle a minimum, and its search for lower states, in the DFT code (81 atoms): 768 s on 16 vCPUs (AMD EPYC).", "RPBE relaxation of a bulk metal in the DFT code (1 atoms): 7 s on 8 vCPUs (AMD EPYC).", "RPBE relaxation of a clean slab, 2 runs (80 atoms): 58 to 340 s each on 16 vCPUs (AMD EPYC).", "RPBE single point of a clean slab, with the search for lower states, in the DFT code (80 atoms): 577 s on 16 vCPUs (AMD EPYC).", "RPBE states of a free atom in the DFT code (1 atoms): 9 s on 8 vCPUs (AMD EPYC).", "RPBE points that settle a minimum, and its search for lower states, in the DFT code, 2 runs (81 atoms): 319 to 1,311 s each on 16 vCPUs (AMD EPYC, AMD EPYC 9R45).", "RPBE single points that steer the search in the DFT code, 3 runs (81 atoms): 130 to 393 s each on 16 vCPUs (AMD EPYC, Intel Xeon, Intel Xeon 6975P-C)."]}